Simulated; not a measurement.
{"formula": "Na3OCl", "space_group": "Pm-3m", "property": "surface energy and band edges", "of": {"face": "(1 0 0)", "terminations": ["NaCl, with Na2O at 2.23 Å beneath it as cut", "Na2O, with NaCl at 2.23 Å beneath it as cut"]}, "method": {"name": "r²SCAN on a slab, with HSE06 for the band edges that are marked so", "program": "dft", "known_error": "In our tests on ten faces, ionisation energies were on average 0.4 eV off in HSE06 and 0.8 in r²SCAN, and up to 1.1 and 1.7 too low (MgO), and seven faces' affinities 0.3 and 0.4 eV off on average, and up to 0.9 and 1.2; the surface energy is untested."}, "notes": ["The band edges are the crystal's own, and leave out the face's states in the gap, which either side may hold.", "The cut breaks 20.1 Na–Cl (3.16 Å) and 5.0 Na–O (2.23 Å) bonds per nm², for the two new faces together.", "The slab's two sides differ, so its energy and stress are their means, and any pair of numbers is in the order of the terminations.", "The slab is bare and stoichiometric. A learned potential (PET-OMat) chose its cut and starting positions, from which r²SCAN relaxed it, with its middle held. A reconstruction may have been missed.", "The remaining notes are on the crystal's structure and ground state.", "The gap in r²SCAN is typically 20 to 30% too narrow, by our tests."], "caution": "Some of these results are doubtful; see the notes after them.", "structure": {"cell": {"a": 4.466}, "sites": [["Na", "3c", 0, 0.5, 0.5], ["O", "1b", 0.5, 0.5, 0.5], ["Cl", "1a", 0, 0, 0]], "relaxed_in": "r²SCAN", "starting_structure": "a measured one from the Crystallography Open Database", "slab": {"atoms": 30, "thickness_A": 26.8, "surface_cell": {"a": 4.47, "b": 4.47, "gamma": 90.0}}}, "values": {"mean_surface_energy_J_per_m2": 0.42, "ionisation_energy_eV": [3.83, 4.41], "electron_affinity_eV": [1.09, 1.67], "ionisation_energy_hse06_eV": [4.62, 5.05], "electron_affinity_hse06_eV": [1.04, 1.47], "filled_surface_states_above_valence_top_eV": 0.15, "empty_surface_states_below_conduction_bottom_eV": 0.19, "mean_tensile_surface_stress_averaged_over_directions_N_per_m": 0.6, "outer_atoms_move_out_from_slab_middle_A": [{"Na": -0.03, "Cl": -0.1}, {"Na": 0.02, "O": -0.02}]}, "ground_state": {"method": "r²SCAN", "program": "dft", "energy_above_hull_meV_per_atom": 7, "magnetic_order": "none"}, "notes_on_the_results": {"notes": ["The lowest of the face's empty states lies only 1.27 eV under the lower of the two vacuum levels. If it's on that side, it may reach well outside the face.", "Another cut of this face gives 0.51 J/m²."]}, "run_times": {"this_property": ["The learned potential PET-OMat, first guess at the structure, which DFT may not use (5 atoms): 13 s on 4 vCPUs (Intel Xeon).", "The learned potential PET-OMat, screening and relaxations of candidate slabs, 3 runs (at most 128 atoms): from 58 s (1 face) to 2.1 min (7 faces) on 16 vCPUs (AMD EPYC), summing to 4.5 min.", "r²SCAN single point, 14 runs: from 2 s (5 atoms, 150 k-points) to 59 s (35 atoms, 20 k-points, cell with vacuum) on 4 vCPUs, summing to 4.4 min.", "r²SCAN single point, 8 runs (cell with vacuum): from 10 s (40 atoms, 15 k-points) to 40 s (90 atoms, 9 k-points) on 16 vCPUs (AMD EPYC), summing to 2.9 min.", "r²SCAN relaxation in a fixed cell, 3 runs (cell with vacuum): from 33 s (20 atoms, 16 k-points, 4 steps) to 53 s (30 atoms, 8 k-points, 5 steps) on 4 vCPUs, summing to 2.0 min.", "r²SCAN relaxation in a fixed cell, 7 runs (cell with vacuum): from 11 s (30 atoms, 16 k-points, 3 steps) to 64 s (90 atoms, 4 k-points, 7 steps) on 16 vCPUs (AMD EPYC), summing to 3.8 min.", "r²SCAN single point with band energies, 5 runs (cell with vacuum): from 15 s (30 atoms, 25 k-points, bands at 23 k-points) to 86 s (90 atoms, 9 k-points, bands at 14 k-points) on 16 vCPUs (AMD EPYC), summing to 4.0 min.", "r²SCAN single point with band energies (5 atoms, 5×5×5 k-mesh, bands at 1 k-point): 4 s on 4 vCPUs (AMD EPYC).", "HSE06 single point with band energies (5 atoms, 5×5×5 k-mesh, bands at 2 k-points): 7 s on 16 vCPUs (AMD EPYC).", "HSE06 single point, 5 runs (cell with vacuum): from 13 s (20 atoms, 9 k-points) to 86 s (60 atoms, 4 k-points) on 16 vCPUs (AMD EPYC), summing to 3.8 min.", "Together these used 5.6 vCPU-hours.", "These runs were for 5 cuts of its faces together."]}}